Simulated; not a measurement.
{"formula": "ZnGeP2", "space_group": "I-42d", "property": "core-level binding energy in X-ray photoemission", "of": {"line": "Ge 3d5/2"}, "method": {"name": "HSE06 without the valence electrons' spin–orbit coupling, with a core electron taken out of one atom in a supercell of 64 atoms, and the valence electrons relaxed (ΔSCF)", "program": "dft", "known_error": "In our tests without moments, this calculation in HSE06 put 15 measured lines of elements past Ti too low by 0.4 to 2.8 eV, so only differences between one element's crystals should be set against measurements."}, "notes": ["The hole leaves the supercell charged. The DFT code adds 0.18 eV for its periodic images, with the electrons' permittivity of 10.5 to 10.7 that it gives in r²SCAN.", "Counted from the valence band's top, an energy tells as much of that top as of the atom's charge, and a spectrum that is counted from the Fermi level would lie higher.", "The energies are the calculation's own, with no measured line to set their scale. In the supercell, the DFT code's search for a lower state of the electrons was off. Satellites, vibrations and surfaces are left out.", "The remaining notes are on the crystal's structure and ground state.", "The gap in r²SCAN is typically 20 to 30% too narrow, by our tests."], "caution": "The crystal's structure or ground state is in some doubt; see the notes after the results.", "structure": {"cell": {"a": 5.446, "c": 10.73}, "sites": [["Zn", "4a", 0, 0, 0], ["Ge", "4b", 0, 0, 0.5], ["P", "8d", 0.2542, 0.25, 0.125]], "relaxed_in": "r²SCAN", "starting_structure": "a measured one from the Crystallography Open Database"}, "values": {"binding_energy_from_the_valence_band_top_eV": 29.31, "counted_from": "the valence band's top"}, "ground_state": {"method": "r²SCAN", "program": "dft", "energy_above_hull_meV_per_atom": 0, "magnetic_order": "none"}, "notes_on_the_results": {"notes": ["The same calculation in plain r²SCAN gives 30.40 eV. Part of that difference is the core's own, and alike in all of the element's crystals.", "The remaining notes are on the crystal's structure and ground state.", "Learned potentials relaxed some other structures of this formula and put them higher, and DFT didn't calculate them, so one may still be lower."]}, "run_times": {"this_property": ["HSE06 single point (8 atoms, 72 k-points): 18 s on 16 vCPUs (AMD EPYC).", "r²SCAN DFPT permittivity and Born charges with their ground state (8 atoms, 147 k-points, 147-point k-mesh for the density and further k-points of its own for the field's response): 12 s on 16 vCPUs (AMD EPYC).", "pydefect, image-charge correction: 1 s on 4 vCPUs (Intel Xeon).", "HSE06 ΔSCF core-level binding energy from a ground state and a spin-polarised core-hole run (64 atoms, 9 k-points): 26 min on 32 vCPUs (AMD EPYC).", "r²SCAN single point (8 atoms, 72 k-points): 6 s on 4 vCPUs (AMD EPYC).", "r²SCAN ΔSCF core-level binding energy from a ground state and a spin-polarised core-hole run (64 atoms, 9 k-points): 81 s on 16 vCPUs (AMD EPYC).", "Together these used 14 vCPU-hours."]}}